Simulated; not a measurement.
{"formula": "MnSe2", "space_group": "Pa-3", "property": "relaxed structure and ground state", "method": {"name": "r²SCAN", "program": "VASP 6.6.1", "in_general": "The crystal is relaxed with density functional theory in VASP, a plane-wave PAW code, using r²SCAN, a meta-GGA functional, with spin. DFT starts from a learned potential's guess (PET-MAD or PET-OMat) where that lies near the starting structure, and from the starting structure too where the guess goes far. A few collinear magnetic orders are tried wherever a moment survives, and the relaxation keeps the starting symmetry unless such an order lowers it. All this is at 0 K, for perfectly ordered crystals, without zero-point energy, spin–orbit coupling, a Hubbard U or long-range dispersion forces. VASP gives the energies, forces and stresses, and our own optimiser moves the atoms and the cell, with the stress corrected for the finite cutoff."}, "values": {"volume_Å3_per_atom": 21.91, "density_g_per_cm3": 5.38, "formation_energy_eV_per_atom": -0.631, "cohesive_energy_eV_per_atom": 3.4, "band_gap_eV": 0.77, "least_direct_gap_eV": 1.02, "magnetic_order": "antiferromagnetic", "net_spin_moment_μB_per_formula_unit": 0.0, "largest_atomic_spin_moment_μB": 4.35}, "structure": {"cell": {"a": 6.406}, "sites": [["Mn", "4a", 0, 0, 0], ["Se", "8c", 0.3925, 0.3925, 0.3925]], "relaxed_in": "r²SCAN", "starting_structure": "a measured one from the Crystallography Open Database", "before_relaxation": {"space_group": "Pa-3", "cell": {"a": 6.417}, "sites": [["Mn", "4a", 0, 0, 0], ["Se", "8c", 0.393, 0.393, 0.393]]}}, "measured": ["Measured at an unlisted temperature: a = 6.417 Å (Elliott, Journal of the American Chemical Society, 1937; COD 1010097). Cells that old were often given in kX units, and so may be 0.2% too short. The relaxed volume is 0.5% smaller. In the measured cell, the relaxed fractional coordinates put every atom within 0.01 Å of its measured place."], "notes_on_the_results": {"notes": ["Relaxed MnSe₂: space group Pa-3, 12 atoms in the primitive cell, 21.91 Å³ per atom, 5.38 g/cm³", "Neighbours: Mn has 6 Se at 2.70 Å [MnSe₆ octahedron, angles 86 to 94°]. Se has 1 Se at 2.39 Å and 3 Mn at 2.70 Å.", "DFT ends in this structure both from the starting structure and from a learned potential's guess.", "Formation energy: −0.631 eV per atom, from antiferromagnetic δ-Mn (space group Im-3m, lower in r²SCAN than its usual form) and trigonal Se (space group P3_121).", "Magnetism: antiferromagnetic, with no net moment. Spins are opposed in 2/3 of the Mn–Mn pairs at 4.53 Å and in 1/3 at 6.41 Å. The moments within atomic spheres, whose radii are about 0.4 of each atom's shortest bond and so grow with it, are Mn ±4.35 μB.", "This is the lowest state found from 11 collinear starts. On one structure close to the final one, rougher runs with fewer k-points give the states these energies in meV per Mn, by the share of Mn–Mn pairs that are opposed: this order (2/3 at 4.53 Å and 1/3 at 6.41 Å), −109; 2/3 at 4.53 Å and none at 6.41 Å, −106; half at 4.53 Å and all at 6.41 Å, −91; 1/3 at 4.53 Å and 1/3 at 6.41 Å, −64; parallel, 0. With each relaxed and with the full k-points, this state lies 102 meV per Mn below parallel spins. In the rougher runs, another order has nearly this one's energy, and a gap in r²SCAN that is about 0.4 eV narrower. In the list, the state at 0 is a metal.", "This order shifts atoms by up to 0.02 Å, which is averaged out in the structure above. Before that averaging, Mn has 6 Se (2 at 2.68, 3 at 2.70 and 1 at 2.71 Å).", "Band gap (r²SCAN): 0.77 eV, indirect. The least direct gap is 1.02 eV. That is in the zone of the magnetic cell, which is twice as large as the crystal's primitive cell and folds its bands."]}, "run_times": {"this_calculation": ["VASP, r²SCAN single point, 15 runs (spin-polarised, light settings): from 1.8 min (12 atoms, 3×3×3 k-mesh) to 13 min (24 atoms, 16 k-points) on 4 vCPUs (AMD EPYC), summing to 95 min.", "VASP, r²SCAN single point, 23 runs (spin-polarised): from 2.2 min (12 atoms, 5×5×5 k-mesh) to 21 min (24 atoms, 100 k-points) on 16 vCPUs, summing to 3.5 h.", "The learned potential PET-OMat, finite-difference Hessian to precondition DFT's relaxation, 13 runs: from 7 s (12 atoms) to 13 s (24 atoms) on 4 vCPUs, summing to 2.1 min.", "VASP, r²SCAN relaxation, 11 runs (spin-polarised): from 4.6 min (12 atoms, 3×3×3 k-mesh, 3 steps) to 1.8 h (24 atoms, 48 k-points, 10 steps) on 16 vCPUs, summing to 5.9 h.", "VASP, r²SCAN relaxation, 2 runs (24 atoms, 64 k-points, spin-polarised, 3 steps): 29 to 50 min each on 32 vCPUs.", "VASP, r²SCAN single point with band energies (24 atoms, 64 k-points, bands at 115 k-points, spin-polarised): 65 min on 16 vCPUs (Intel Xeon).", "Together these used 215 vCPU-hours."]}}